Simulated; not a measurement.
{"formula": "CsAgCl2", "space_group": "Cmcm", "property": "infrared spectrum", "method": {"name": "r²SCAN+rVV10, from the harmonic vibrations at Γ and the Born charges, with the response to a field in r²SCAN", "program": "dft", "known_error": "In our tests of r²SCAN on 200 measured infrared and Raman lines of 41 crystals, half of the frequencies were within 1.6% and nine in ten within 7%, soft ones worst, but no intensity was compared with a measurement."}, "notes": ["By symmetry, the optical modes are 4Ag + 4B1g + 4B3g, seen in Raman spectra alone; and 3B1u + 3B2u + 3B3u, seen in infrared spectra alone.", "Only a few kinds of bond are examined in naming a mode's motion, so it may also stretch others.", "The lines are at their harmonic, transverse frequencies. Stability away from Γ wasn't calculated. Intensities are areas, averaged over directions and for a mole of the formula as it's written. A relative one has the largest as 100, and is null where symmetry forbids the line. Brackets give the direction of the field that is absorbed. Only the main shares of the kinetic energy are given.", "The remaining notes are on the crystal's structure and ground state.", "r²SCAN+rVV10 puts Cu's and Ag's filled d levels too high, so such a compound's gap is typically 1 to 2 eV too narrow, and can close."], "structure": {"cell": {"a": 4.348, "b": 19.109, "c": 5.576}, "sites": [["Cs", "4c", 0, 0.0838, 0.25], ["Ag", "4c", 0, 0.3007, 0.25], ["Cl", "4c", 0, 0.4325, 0.25], ["Cl", "4c", 0, 0.724, 0.25]], "relaxed_in": "r²SCAN+rVV10", "starting_structure": "a measured one from the Crystallography Open Database"}, "values": {"infrared_active_lines": 9, "strongest_line_cm-1": 94, "its_intensity_km_per_mol": 120, "total_intensity_km_per_mol": 350, "highest_polar_longitudinal_frequency_cm-1": 224, "lines": [{"frequency_cm-1": 32, "symmetry": "B1u (∥ c)", "relative_intensity": 0, "raman_active": false, "kinetic_energy": "Ag 47%, Cs 39%"}, {"frequency_cm-1": 41, "symmetry": "B3u (∥ a)", "relative_intensity": 0, "raman_active": false, "kinetic_energy": "Ag 51%, Cs 30%, Cl 19%"}, {"frequency_cm-1": 41, "symmetry": "B3g", "relative_intensity": null, "raman_active": true, "kinetic_energy": "Cs 61%, Ag 31%"}, {"frequency_cm-1": 42, "symmetry": "B1g", "relative_intensity": null, "raman_active": true, "kinetic_energy": "Cs 50%, Ag 40%"}, {"frequency_cm-1": 45, "symmetry": "Ag", "relative_intensity": null, "raman_active": true, "kinetic_energy": "Cs 54%, Ag 29%, Cl 17%"}, {"frequency_cm-1": 49, "symmetry": "B3g", "relative_intensity": null, "raman_active": true, "kinetic_energy": "Ag 66%, Cs 29%"}, {"frequency_cm-1": 50, "symmetry": "B1g", "relative_intensity": null, "raman_active": true, "kinetic_energy": "Ag 52%, Cs 40%"}, {"frequency_cm-1": 71, "symmetry": "B2u (∥ b)", "relative_intensity": 13, "raman_active": false, "kinetic_energy": "Cs 57%, Ag 33%"}, {"frequency_cm-1": 78, "symmetry": "Ag", "relative_intensity": null, "raman_active": true, "kinetic_energy": "Ag 49%, Cs 40%"}, {"frequency_cm-1": 84, "symmetry": "B1g", "relative_intensity": null, "raman_active": true, "kinetic_energy": "Cl 89%"}, {"frequency_cm-1": 94, "symmetry": "B1u (∥ c)", "relative_intensity": 100, "raman_active": false, "kinetic_energy": "Cl 77%", "motion": "stretches Ag–Cl"}, {"frequency_cm-1": 95, "symmetry": "B3u (∥ a)", "relative_intensity": 43, "raman_active": false, "kinetic_energy": "Cl 73%, Cs 26%"}, {"frequency_cm-1": 117, "symmetry": "B1u (∥ c)", "relative_intensity": 0, "raman_active": false, "kinetic_energy": "Cl 86%", "motion": "stretches Ag–Cl"}, {"frequency_cm-1": 122, "symmetry": "B3g", "relative_intensity": null, "raman_active": true, "kinetic_energy": "Cl 90%"}, {"frequency_cm-1": 147, "symmetry": "Ag", "relative_intensity": null, "raman_active": true, "kinetic_energy": "Cl 88%", "motion": "stretches Ag–Cl"}, {"frequency_cm-1": 156, "symmetry": "B2u (∥ b)", "relative_intensity": 53, "raman_active": false, "kinetic_energy": "Cl 75%, Ag 24%", "motion": "stretches Ag–Cl"}, {"frequency_cm-1": 157, "symmetry": "B3u (∥ a)", "relative_intensity": 51, "raman_active": false, "kinetic_energy": "Cl 85%", "motion": "stretches Ag–Cl"}, {"frequency_cm-1": 184, "symmetry": "B3g", "relative_intensity": null, "raman_active": true, "kinetic_energy": "Cl 96%", "motion": "stretches Ag–Cl"}, {"frequency_cm-1": 195, "symmetry": "B1g", "relative_intensity": null, "raman_active": true, "kinetic_energy": "Cl 92%", "motion": "stretches Ag–Cl"}, {"frequency_cm-1": 205, "symmetry": "B2u (∥ b)", "relative_intensity": 31, "raman_active": false, "kinetic_energy": "Cl 92%", "motion": "stretches Ag–Cl"}, {"frequency_cm-1": 220, "symmetry": "Ag", "relative_intensity": null, "raman_active": true, "kinetic_energy": "Cl 85%", "motion": "stretches Ag–Cl"}]}, "ground_state": {"method": "r²SCAN+rVV10", "program": "dft", "energy_above_hull_meV_per_atom": 0, "magnetic_order": "none"}, "notes_on_the_results": {"notes": ["The Born charges, as means over directions and each element's atoms, are 1.35 for Cs, 1.19 for Ag and −1.27 for Cl."]}, "run_times": {"this_property": ["r²SCAN+rVV10 finite-difference Γ-point phonons with their ground state (8 atoms, 40 k-points): 19 s on 16 vCPUs (AMD EPYC).", "r²SCAN DFPT permittivity and Born charges with their ground state (8 atoms, 40 k-points, further k-points of its own for the field's response): 31 s on 4 vCPUs (AMD EPYC).", "Together these used 7.1 vCPU-minutes."]}}